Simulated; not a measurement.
{"formula": "WNi6Al", "space_group": "P4/mmm", "property": "Bader charges", "method": {"name": "r²SCAN, with Bader's analysis of the density", "program": "our DFT code", "known_error": "In our tests on over 100 crystals, our DFT code's and VASP's mean charges of an element differed by 0.01 e in the median, and by about 0.3 e at most, in perchlorates, where our DFT code's match a calculation with all the electrons."}, "notes": ["Sites are numbered by element in the order of the structure's list, and are given only where an element's atoms differ by 0.05 e or more.", "A Bader charge is not an oxidation state: in a salt it's usually smaller, and in an alloy it also counts how the atoms share the space.", "Our own script averages the atoms' charges, and gives any maximum of the density on a bond between two like atoms of a non-metal or metalloid to those atoms.", "Electrons between the atoms, as in an electride, count as an atom's unless the density has a maximum there.", "The values leave out spin–orbit coupling."], "structure": {"cell": {"a": 3.566, "c": 7.106}, "sites": [["W", "1a", 0, 0, 0], ["Ni", "1c", 0.5, 0.5, 0], ["Ni", "1d", 0.5, 0.5, 0.5], ["Ni", "4i", 0, 0.5, 0.2494], ["Al", "1b", 0, 0, 0.5]], "relaxed_in": "r²SCAN", "starting_structure": "a calculated one, made by putting other elements into a structure from the Materials Project or the Crystallography Open Database and relaxing it with the learned potential PET-OMat"}, "values": {"mean_charges_e": {"W": 0.84, "Ni": -0.47, "Al": 1.95}, "charges_of_unlike_sites_e": {"Ni1": -0.26, "Ni2": -0.69, "Ni3": -0.46}, "mean_basin_volumes_Å3": {"W": 13.2, "Ni": 12.0, "Al": 5.5}}, "ground_state": {"method": "r²SCAN", "program": "our DFT code", "energy_above_hull_meV_per_atom": 24, "magnetic_order": "none"}, "run_times": {"this_property": ["Our DFT code, r²SCAN single point with Bader charges (8 atoms, 968 k-points): 32 s on 4 vCPUs (AMD EPYC)."]}}